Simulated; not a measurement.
{"formula": "CaPd3Si2", "space_group": "P6/mmm", "property": "band gap", "method": {"name": "HSE06, without phonons or spin–orbit coupling", "program": "dft", "known_error": "In our tests HSE06 closed several narrow gaps, of up to 0.3 eV, and an optical one of 0.75 eV. A zero can also be false where the real crystal has a lower symmetry."}, "caution": "The crystal's structure or ground state is in some doubt; see the notes after the results.", "values": {"band_gap_eV": 0.0}, "structure": {"cell": {"a": 5.617, "c": 3.739}, "sites": [["Ca", "1a", 0, 0, 0], ["Pd", "3g", 0.5, 0, 0.5], ["Si", "2c", "1/3", "2/3", 0]], "relaxed_in": "r²SCAN", "starting_structure": "a calculated one from the Alexandria database"}, "ground_state": {"method": "r²SCAN", "program": "dft", "energy_above_hull_meV_per_atom": 63, "band_gap_eV": 0.0, "magnetic_order": "none"}, "notes_on_the_results": {"notes": ["The remaining notes are on the crystal's structure and ground state.", "The crystal lies 63 meV per atom above another structure of this formula, one built by analogy with a form of NaPd₃Si₂, in space group Imm2."]}, "run_times": {"this_property": ["HSE06 single point with band energies (6 atoms, 175 k-points, bands at 8 k-points): 37 s on 16 vCPUs (Intel Xeon)."]}}